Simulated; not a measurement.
{"formula": "K4SI2", "space_group": "I4/mmm", "property": "refractive index and optical absorption", "method": {"name": "r²SCAN+rVV10 by independent particles, moved to HSE06's gap, without excitons, local fields, phonons or spin–orbit coupling", "program": "dft", "known_error": "In our tests on 54 crystals with direct gaps over 1.2 eV, it missed the refractive index measured below the gap by 3% on average, while Abbe numbers were about a quarter too high, and absorption near the edge was often only half the measured."}, "notes": ["If p, d or f levels of I form a band edge, spin–orbit coupling mixes them, which can brighten a weak or forbidden transition, though not one that parity forbids, and can shrink the spread between polarisations.", "The onsets share the error of HSE06's gap. In our tests on 150 semiconductors to which it gave 1 to 4 eV, HSE06 missed the measured gap by 0.3 eV on average, and was up to about 1 eV too narrow in ionic ones.", "The remaining notes are on the crystal's structure and ground state.", "The gap in r²SCAN+rVV10 is typically 20 to 30% too narrow, by our tests."], "values": {"refractive_index_at_long_wavelengths": 1.69, "electronic_permittivity": 2.84, "refractive_index_at_589_nm": 1.75, "refractive_index_at_589_nm_by_polarisation": {"across c": 1.74, "along c": 1.75}, "birefringence_at_long_wavelengths": 0.008, "birefringence_at_589_nm": 0.004, "abbe_number": null, "onset_of_direct_absorption_at_1_per_μm_eV": 2.62, "onset_above_band_gap_eV": 0.14, "onset_of_direct_absorption_at_10_per_μm_eV": 5.09, "direct_absorption_at_589_nm_per_μm": 0, "efficiency_of_an_ideal_solar_cell_0.5_μm_thick_by_direct_absorption_percent": 9.0}, "structure": {"cell": {"a": 5.85, "c": 17.849}, "sites": [["K", "4c", 0, 0.5, 0], ["K", "4e", 0, 0, 0.1665], ["S", "2a", 0, 0, 0], ["I", "4e", 0, 0, 0.3599]], "relaxed_in": "r²SCAN+rVV10", "starting_structure": "a calculated one from the Alexandria database"}, "ground_state": {"method": "r²SCAN+rVV10", "program": "dft", "energy_above_hull_meV_per_atom": 87, "magnetic_order": "none"}, "notes_on_the_results": {"notes": ["Every transition is moved up by 0.60 eV, which makes the least direct gap 2.49 eV, as in HSE06. That is also its band gap.", "The transition across r²SCAN+rVV10's least direct gap, at Γ, is weak: its Kane energy 2|p|²/m is 0.64 eV, as a mean over polarisations (0.95 across c and 0.00 along c). That is summed over the 2 transitions within about 0.03 eV of the lowest. The first transition at that point whose mean Kane energy is 1 eV or more lies 2.34 eV higher.", "Some polarisation reaches 1 per μm at 2.54 eV, and at 3.00 eV all of them do, a spread of 0.46 eV. By axis, it is first reached at 2.54 eV across c and 3.00 eV along c.", "Up to 9 eV, the mean ε₂, smoothed by 0.1 eV, has peaks of 3.5 at 6.2 eV and 4.3 at 8.0 eV.", "The mean index rises by 0.0717 from 656 to 486 nm, for an Abbe number of 10.4, which doesn't count, since the crystal absorbs at or near those wavelengths.", "Sunlight (AM1.5G) offers 6.4 mA/cm² above the band gap of 2.49 eV, of which a film 500 nm thick on a mirror, with no reflection at its front, absorbs 4.5. With only the radiative loss of a perfect absorber with that gap, a film's efficiency would be 9.0%."]}, "run_times": {"this_property": ["HSE06 single point with band energies (7 atoms, 32 k-points, bands at 1 k-point): 12 s on 16 vCPUs (Intel Xeon).", "r²SCAN+rVV10 single point with independent-particle optics (7 atoms, 75 k-points, 89 bands, k·p interpolation between the k-points): 60 s on 4 vCPUs (Intel Xeon).", "r²SCAN+rVV10 single point with independent-particle optics (7 atoms, 75 k-points, 1 k-point for the optics, 17 empty bands): 37 s on 4 vCPUs (Intel Xeon).", "Together these used 9.7 vCPU-minutes."]}}